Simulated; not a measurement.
{"formula": "PdAl", "space_group": "P2_13", "property": "core-level binding energy in X-ray photoemission", "of": {"line": "Pd 3d5/2"}, "method": {"name": "HSE06 without the valence electrons' spin–orbit coupling, with a core electron lifted to the Fermi level on one atom in a supercell of 32 atoms, and the valence electrons relaxed (ΔSCF)", "program": "dft", "known_error": "In our tests without moments, this calculation in HSE06 put 15 measured lines of elements past Ti too low by 0.4 to 2.8 eV, so only differences between one element's crystals should be set against measurements."}, "notes": ["The energies are the calculation's own, with no measured line to set their scale. In the supercell, the DFT code's search for a lower state of the electrons was off. Satellites, vibrations and surfaces are left out."], "structure": {"cell": {"a": 4.865}, "sites": [["Pd", "4a", 0.1022, 0.1022, 0.1022], ["Al", "4a", 0.4055, 0.4055, 0.4055]], "relaxed_in": "r²SCAN", "starting_structure": "a calculated one from the Materials Project"}, "values": {"binding_energy_from_the_fermi_level_eV": 334.68, "counted_from": "the Fermi level"}, "ground_state": {"method": "r²SCAN", "program": "dft", "energy_above_hull_meV_per_atom": 0, "magnetic_order": "none"}, "notes_on_the_results": {"notes": ["The same calculation in plain r²SCAN gives 337.04 eV. Part of that difference is the core's own, and alike in all of the element's crystals."]}, "run_times": {"this_property": ["HSE06 single point (8 atoms, 256 k-points): 32 s on 16 vCPUs (AMD EPYC).", "HSE06 ΔSCF core-level binding energy from a ground state and a spin-polarised core-hole run (32 atoms, 4×4×4 k-mesh): 18 min on 16 vCPUs (AMD EPYC).", "r²SCAN single point (8 atoms, 256 k-points): 7 s on 4 vCPUs (AMD EPYC).", "r²SCAN ΔSCF core-level binding energy from a ground state and a spin-polarised core-hole run (32 atoms, 4×4×4 k-mesh): 50 s on 16 vCPUs (AMD EPYC).", "Together these used 5.3 vCPU-hours."]}}